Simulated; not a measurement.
{"formula": "MgTiNi2Bi2", "space_group": "I-42d", "property": "electronic permittivity and Born charges", "method": {"name": "HSE06 perturbation theory, with the ions held, on the structure from r²SCAN", "program": "dft", "known_error": "In our tests of HSE06 on 19 crystals without moments, the electronic permittivity was typically 2% from the measured one, and at worst 35% too low."}, "notes": ["The structure's stability wasn't tested in HSE06.", "The values leave out spin–orbit coupling.", "The remaining notes are on the crystal's structure and ground state.", "Without spin–orbit coupling, the gap in r²SCAN of a compound of Pb, Bi or Po can be far wider than the real one, as it is in PbTe and Bi₂Te₃."], "caution": "Some of these results are doubtful; see the notes after them.", "structure": {"cell": {"a": 6.1, "c": 12.234}, "sites": [["Mg", "4a", 0, 0, 0], ["Ti", "4b", 0, 0, 0.5], ["Ni", "8d", 0.272, 0.25, 0.125], ["Bi", "8c", 0, 0, 0.2455]], "relaxed_in": "r²SCAN", "starting_structure": "a calculated one from the Open Quantum Materials Database"}, "values": {"electronic_permittivity": null, "refractive_index": null, "principal_refractive_indices": null, "birefringence": null, "reflectance_below_the_gap": null, "electronic_polarisability_Å3_per_formula_unit": null, "electronic_permittivity_tensor": null, "born_charges_e": null}, "ground_state": {"method": "r²SCAN", "program": "dft", "energy_above_hull_meV_per_atom": 0, "magnetic_order": "none"}, "notes_on_the_results": {"notes": ["The numbers that follow are only as calculated, and are too unsure to count as results. The response to a field didn't converge with the k-points of our usual mesh, and no finer one was run.", "Electronic permittivity ε∞, with the ions held: 21.69 in the plane of a and b and 21.55 along c, with a mean of 21.64. Well below the gap and above the vibrations, the mean gives a refractive index of 4.652, and the birefringence is 0.015, with the lower index for a field along c.", "Born charges in e, as means over directions: Mg +2.36, Ti +2.15, Ni −3.01 (principal values −3.59, −3.08 and −2.35), Bi +0.75 (principal values +0.53, +0.71 and +1.02).", "Where the gap without exact exchange is narrow or closed, as it is here, HSE06's electronic permittivity can be far off."]}, "run_times": {"this_property": ["HSE06 single point (12 atoms, 32 k-points): 25 s on 16 vCPUs (Intel Xeon).", "HSE06 DFPT permittivity and Born charges with their ground state (12 atoms, 32 k-points): 16 min on 16 vCPUs (AMD EPYC).", "Together these used 4.4 vCPU-hours."]}}